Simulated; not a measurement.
{"formula": "RbLiTlI3", "space_group": "P2_1/m", "property": "Bader charges", "method": {"name": "r²SCAN+rVV10, with Bader's analysis of the density", "program": "our DFT code", "known_error": "In our tests on over 100 crystals, our DFT code's and VASP's mean charges of an element differed by 0.01 e in the median, and by about 0.3 e at most, in perchlorates, where our DFT code's match a calculation with all the electrons."}, "notes": ["Sites are numbered by element in the order of the structure's list, and are given only where an element's atoms differ by 0.05 e or more.", "A Bader charge is not an oxidation state: in a salt it's usually smaller, and in an alloy it also counts how the atoms share the space.", "Our own script averages the atoms' charges, and gives any maximum of the density on a bond between two like atoms of a non-metal or metalloid to those atoms.", "The values leave out spin–orbit coupling.", "The remaining notes are on the crystal's structure and ground state.", "Without spin–orbit coupling, the gap in r²SCAN+rVV10 of a halide of Tl or Pb is typically about 10% too narrow.", "With spin–orbit coupling a gap in r²SCAN+rVV10 is usually too narrow, so it needn't be nearer the real one than the gap without."], "caution": "The crystal's structure or ground state is in some doubt; see the notes after the results.", "values": {"mean_charges_e": {"Rb": 0.83, "Li": 0.89, "Tl": 0.57, "I": -0.77}, "charges_of_unlike_sites_e": {"I1": -0.77, "I2": -0.67, "I3": -0.86}, "mean_basin_volumes_Å3": {"Rb": 30.1, "Li": 4.2, "Tl": 32.9, "I": 56.0}}, "structure": {"cell": {"a": 10.087, "b": 4.803, "c": 10.482, "beta": 106.21}, "sites": [["Rb", "2e", 0.1922, 0.25, 0.2399], ["Li", "2e", 0.0955, 0.25, 0.6118], ["Tl", "2e", 0.6474, 0.25, 0.1226], ["I", "2e", 0.0994, 0.25, 0.8706], ["I", "2e", 0.548, 0.25, 0.7805], ["I", "2e", 0.8141, 0.25, 0.4749]], "relaxed_in": "r²SCAN+rVV10", "starting_structure": "a calculated one from the Alexandria database"}, "ground_state": {"method": "r²SCAN+rVV10", "program": "our DFT code", "energy_above_hull_meV_per_atom": 35, "magnetic_order": "none"}, "notes_on_the_results": {"notes": ["The basins leave out 4% of the cell, where the density is under 0.001 electrons per bohr³.", "The remaining notes are on the crystal's structure and ground state.", "The crystal's relaxation moved far from the starting structure."]}, "run_times": {"this_property": ["Our DFT code, r²SCAN+rVV10 single point with Bader charges (12 atoms, 80 k-points): 7 s on 16 vCPUs (AMD EPYC)."]}}